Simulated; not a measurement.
{"formula": "SrCuSF", "space_group": "P4/nmm", "property": "point defect", "of": {"defect": "V on Cu's site"}, "method": {"name": "HSE06 supercell at one k-point, with the atoms held where r²SCAN left them after a search in PBEsol, and corrected for its size", "program": "VASP 6.6.1, with our DFT code for the band gap and the permittivities, and pydefect 0.10.1 for the correction", "known_error": "Twelve levels of V to Ni in five semiconductors, none an oxide or halide, lay 0.2 eV too near the valence band on average and up to 0.75."}, "notes": ["Charges from +4 to −2 were calculated, in a supercell of 64 atoms whose images lie 11.1 Å apart. There, at one mean-value k-point, away from Γ, VASP relaxed 43 defect structures with PBEsol, and then, with r²SCAN, the best at each charge that the defect held. A relaxation stops, often at its first step in the second functional, once it is predicted to gain under 4 meV more in the first or 8 meV in the second, and that gain is counted. One that runs out of steps may have up to 50 meV left. The size correction (after Kumagai and Oba) uses a static permittivity of 10.9 to 13.3 by axis.", "Only the nearest neighbours are listed, so longer bonds may be left out.", "The remaining notes are on the crystal's structure and ground state.", "r²SCAN puts Cu's and Ag's filled d levels too high, so such a compound's gap is typically 0.6 to 1.1 eV too narrow, and can close."], "caution": "Some of these results are doubtful; see the notes after them.", "structure": {"origin_choice": 2, "cell": {"a": 3.935, "c": 8.664}, "sites": [["Sr", "2c", 0.25, 0.25, 0.3308], ["Cu", "2a", 0.75, 0.25, 0], ["S", "2c", 0.25, 0.25, 0.8396], ["F", "2b", 0.75, 0.25, 0.5]], "relaxed_in": "r²SCAN", "starting_structure": "a calculated one from the Materials Project"}, "values": {"host_band_gap_eV": 2.87, "stable_charges": [2, 1, 0, -1], "transition_levels": [{"charges": "+2/+1", "above_valence_band_eV": 0.49, "below_conduction_band_eV": 2.38}, {"charges": "+1/0", "above_valence_band_eV": 1.68, "below_conduction_band_eV": 1.19}, {"charges": "0/-1", "above_valence_band_eV": 2.46, "below_conduction_band_eV": 0.41}]}, "ground_state": {"method": "r²SCAN", "program": "our DFT code", "energy_above_hull_meV_per_atom": 0, "magnetic_order": "none"}, "notes_on_the_results": {"notes": ["VASP then ran HSE06 on seven of the defect's structures and on the perfect cell, with the atoms held. Those are the states that were stable in r²SCAN or might become so, with any other spin that lay lowest in PBEsol but that neither of the two could hold, and the hybrid hasn't tested any other charge. The valence-band top is the perfect cell's highest level, moved by r²SCAN's step from its k-point to the true top, and the gap of 2.9 eV is HSE06's by our DFT code.", "As the Fermi level rises through the gap, the defect's charge goes from +2 to +1, then 0, then −1. (+2/+1) lies 0.49 eV above the valence-band top and 2.38 eV below the conduction-band bottom. (+1/0) lies 1.68 eV above the valence-band top and 1.19 eV below the conduction-band bottom. (0/−1) lies 2.46 eV above the valence-band top and 0.41 eV below the conduction-band bottom.", "Counting from the valence-band top, the study from r²SCAN's energies, in the same gap, has (+3/+2) at 0.20 eV; (+2/+1) at 0.62 eV; (+1/0) at 1.80 eV; (0/−1) at 2.28 eV. Not all of that study's levels are settled.", "At a charge of +2, with two unpaired electrons and 95% of the atoms' spin on one V, it has 4 S at 2.33 Å and 4 Cu at 2.83 Å, where Cu had 4 S at 2.41 Å and 4 Cu at 2.78 Å. At a charge of +1, with three unpaired electrons and 95% of the atoms' spin on one V, it has 4 S at 2.37 to 2.43 Å and 4 Cu at 2.80 to 2.94 Å, where Cu had 4 S at 2.41 Å and 4 Cu at 2.78 Å. At a charge of 0, with four unpaired electrons and 92% of the atoms' spin on one V, it has 4 S at 2.44 to 2.52 Å and 4 Cu at 2.77 to 2.86 Å, where Cu had 4 S at 2.41 Å and 4 Cu at 2.78 Å. At a charge of −1, with five unpaired electrons and 84% of the atoms' spin on one V, it has 4 S at 2.46 to 2.68 Å and 4 Cu at 2.68 to 2.94 Å, where Cu had 4 S at 2.41 Å and 4 Cu at 2.78 Å (of which 1 Cu is now 3.01 Å away), and lies 0.3 Å off the site, and one Cu atom has moved 0.8 Å towards the defect's site.", "At a charge of −1 at least one starting structure didn't settle, or rearranged the whole cell, and is left out. Where V has a partly filled d or f shell, its levels are less sure, since its structures and spins come from semilocal functionals, and a hybrid too can misplace such a shell.", "HSE06 often makes so wide a gap too narrow, by a few tenths of an eV or, in the widest, by over 2 eV, so levels may lie further from one edge or both than is given, and one just inside the true gap may be missed."]}, "run_times": {"this_property": ["Our DFT code, r²SCAN single point (8 atoms, 64 k-points): 7 s on 4 vCPUs (AMD EPYC).", "Our DFT code, HSE06 single point (8 atoms, 64 k-points): 14 s on 16 vCPUs (AMD EPYC).", "Our DFT code, r²SCAN single point with band energies (8 atoms, 128 k-points, bands at 4 k-points): 9 s on 4 vCPUs (AMD EPYC).", "Our DFT code, r²SCAN DFPT Γ-point phonons, permittivity and Born charges with their ground state (8 atoms, 100 k-points, further k-points of its own for the field's response): 30 s on 16 vCPUs (AMD EPYC).", "pydefect, finite-size charge corrections, 45 runs: 2 to 4 s each on 4 vCPUs, summing to 99 s.", "Its runs, timed or not, include those on the perfect crystal, and the semilocal search for the defect's structures."]}}